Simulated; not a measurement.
{"formula": "Ni2Te3", "space_group": "R-3c", "property": "band gap", "method": {"name": "HSE06, without phonons or spin–orbit coupling", "program": "dft", "known_error": "In our tests HSE06 closed several narrow gaps, of up to 0.3 eV, and an optical one of 0.75 eV. A zero can also be false where the real crystal has a lower symmetry."}, "notes": ["The calculation keeps the crystal's symmetry, so it could miss a gap that needs orbitals or charges to order, or atoms to pair."], "values": {"band_gap_eV": 0.0, "band_gap_with_spin_orbit_eV": null}, "structure": {"cell": {"a": 6.599, "c": 17.171}, "sites": [["Ni", "12c", 0, 0, 0.1522], ["Te", "18e", 0.3073, 0, 0.25]], "relaxed_in": "r²SCAN", "starting_structure": "a calculated one from the Open Quantum Materials Database"}, "ground_state": {"method": "r²SCAN", "program": "dft", "energy_above_hull_meV_per_atom": 56, "band_gap_eV": 0.0, "band_gap_with_spin_orbit_eV": 0.0, "magnetic_order": "none"}, "notes_on_the_results": {"notes": ["HSE06 with spin–orbit coupling wasn't run, since so plain a metal would have no gap with it either.", "The remaining notes are on the crystal's structure and ground state.", "Another structure of this formula, one built by analogy with a form of Pt₂Te₃, in space group R-3m, lies 22 meV per atom below the crystal."]}, "run_times": {"this_property": ["HSE06 single point with band energies (10 atoms, 4×4×4 k-mesh, bands at 7 k-points): 25 s on 16 vCPUs (AMD EPYC).", "HSE06 single point (10 atoms, 4×4×4 k-mesh): 15 s on 16 vCPUs (AMD EPYC).", "Together these used 11 vCPU-minutes."]}}